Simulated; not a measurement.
{"series": "A molecule breaks one of a surface atom's bonds (the etchant: X₂; the proton's relay: none; the surface: Si(100)-(2×1), with one X on each dimer atom; the site: 1; the bond: to *Si (a back bond); the atom's end groups: X₂; the atom's bonds to the solid: 2; the earlier steps: 1 × X₂)", "what_changes": "the halogen X", "about": "These values are gathered from the members' own records, and the series may have further members that aren't given here. A pair of members is compared in the methods that have both. The methods disagree on it if two put it in opposite orders, each by more than any stated margin, and it's otherwise too close to tell if one is within that margin. Signs are counted likewise. A percentage is null where the mean size is within the margin. Agreement between methods doesn't show that they're right.", "quantities": [{"quantity": "the barrier from the lowest earlier minimum on the surface to the saddle, in eV", "methods_and_checks": [{"for": ["F"], "about": "Plane-wave PAW DFT on slabs in the DFT code, with no zero-point terms. A learned potential proposed the structures, r²SCAN+rVV10 converged them, and any other method is a single point on those. Where 17 saddles from the same search were set against experiments, mostly for small molecules on silicon and metals, r²SCAN+rVV10's energy from the gas was off by 0.38 eV on average (70% of their mean size), and too low in 16. Against seven measured activation energies of eliminations from silanes, halodisilanes and germanes in the gas, r²SCAN+rVV10 with zero-point terms was off by 0.18 eV on average (8%), and missed our mark on the changes between like reactions (0.28 eV off, or about 100% of their mean size). On those molecules ωB97M-V (7%) and CCSD(T) (5%) met our marks. The highest step of one atom's removal didn't predict the measured activation energies of eight whole etches of Si and SiO₂, and missed our mark. Three of those, all by halogens or their atoms, had a stage for which no path to a stable product was found, and the other five were off by 0.8 eV on average (about 80%). RPBE has no dispersion term, so can put a state that dispersion binds, as it does a large adsorbed molecule, far too high. The methods' agreement is therefore also counted without it."}, {"for": ["Cl", "Br"], "about": "Plane-wave PAW DFT on slabs in the DFT code, with no zero-point terms. A learned potential proposed the structures, r²SCAN+rVV10 converged them, and any other method is a single point on those. Where 17 saddles from the same search were set against experiments, mostly for small molecules on silicon and metals, r²SCAN+rVV10's energy from the gas was off by 0.38 eV on average (70% of their mean size), and too low in 16. Against seven measured activation energies of eliminations from silanes, halodisilanes and germanes in the gas, r²SCAN+rVV10 with zero-point terms was off by 0.18 eV on average (8%), and missed our mark on the changes between like reactions (0.28 eV off, or about 100% of their mean size). On those molecules ωB97M-V (7%) and CCSD(T) (5%) met our marks. The highest step of one atom's removal didn't predict the measured activation energies of eight whole etches of Si and SiO₂, and missed our mark. Three of those, all by halogens or their atoms, had a stage for which no path to a stable product was found, and the other five were off by 0.8 eV on average (about 80%). RPBE has no dispersion term, so can put a state that dispersion binds, as it does a large adsorbed molecule, far too high. The methods' agreement is therefore also counted without it. A value “on a cluster” is a hybrid's on the slab, corrected to the named method on a cluster that is cut from it, and so isn't independent of that hybrid's."}], "members": [{"member": "F", "note": "No path was found. A search for the etchant's first reaction there has a record of its own. In r²SCAN+rVV10 a rough line to a product, with no converged saddle, rose by 0.27 eV."}, {"member": "Cl", "note": "Its own record lists a doubt. Its layer is crowded, and the value includes that strain or its relief.", "r²SCAN+rVV10": 0.63, "CCSD(T) on a cluster": 0.73, "HSE06-D3(BJ)": 0.69, "rev-vdW-DF2": 0.57, "RPBE": 1.16, "ωB97M-V": 0.72}, {"member": "Br", "note": "Its own record lists a doubt. A search for the etchant's first reaction there has a record of its own. One of its site's halogens bridges two atoms. Its path starts after some of the surface's atoms have changed their bonds, whose barrier wasn't calculated. Its layer is crowded, and the value includes that strain or its relief. In its product one of the surface's halogens bridges two atoms. Its molecule's second half binds only later, and may well land elsewhere.", "r²SCAN+rVV10": 1.48, "HSE06-D3(BJ)": 1.36, "rev-vdW-DF2": 1.4, "RPBE": 2.12, "ωB97M-V on a cluster": 1.36}], "agreement": {"margin": 0.03, "all methods but CCSD(T) on a cluster and RPBE and ωB97M-V on a cluster": {"on_each_member's_sign": {"agree": 2, "disagree": 0}, "on_each_pair's_order": {"agree": 1, "disagree": 0}}, "all methods": {"on_each_member's_sign": {"agree": 2, "disagree": 0}, "on_each_pair's_order": {"agree": 1, "disagree": 0}}, "HSE06-D3(BJ) against r²SCAN+rVV10": {"on_each_member's_sign": {"agree": 2, "disagree": 0}, "on_each_pair's_order": {"agree": 1, "disagree": 0}, "mean_difference": -0.03, "mean_absolute_difference_as_percent_of_the_mean_size": 8.5, "mean_absolute_difference_in_changes_between_members_as_percent_of_their_mean_size": 21.2}, "rev-vdW-DF2 against r²SCAN+rVV10": {"on_each_member's_sign": {"agree": 2, "disagree": 0}, "on_each_pair's_order": {"agree": 1, "disagree": 0}, "mean_difference": -0.07, "mean_absolute_difference_as_percent_of_the_mean_size": 6.6, "mean_absolute_difference_in_changes_between_members_as_percent_of_their_mean_size": 2.4}, "RPBE against r²SCAN+rVV10": {"on_each_member's_sign": {"agree": 2, "disagree": 0}, "on_each_pair's_order": {"agree": 1, "disagree": 0}, "mean_difference": 0.585, "mean_absolute_difference_as_percent_of_the_mean_size": 55.5, "mean_absolute_difference_in_changes_between_members_as_percent_of_their_mean_size": 12.9}}}, {"quantity": "the largest rise on the whole way from the reactants to the products, any desorption included, in eV", "methods_and_checks": [{"for": ["F"], "about": "Plane-wave PAW DFT on slabs in the DFT code, with no zero-point terms. A learned potential proposed the structures, r²SCAN+rVV10 converged them, and any other method is a single point on those. Where 17 saddles from the same search were set against experiments, mostly for small molecules on silicon and metals, r²SCAN+rVV10's energy from the gas was off by 0.38 eV on average (70% of their mean size), and too low in 16. Against seven measured activation energies of eliminations from silanes, halodisilanes and germanes in the gas, r²SCAN+rVV10 with zero-point terms was off by 0.18 eV on average (8%), and missed our mark on the changes between like reactions (0.28 eV off, or about 100% of their mean size). On those molecules ωB97M-V (7%) and CCSD(T) (5%) met our marks. The highest step of one atom's removal didn't predict the measured activation energies of eight whole etches of Si and SiO₂, and missed our mark. Three of those, all by halogens or their atoms, had a stage for which no path to a stable product was found, and the other five were off by 0.8 eV on average (about 80%). RPBE has no dispersion term, so can put a state that dispersion binds, as it does a large adsorbed molecule, far too high. The methods' agreement is therefore also counted without it."}, {"for": ["Cl", "Br"], "about": "Plane-wave PAW DFT on slabs in the DFT code, with no zero-point terms. A learned potential proposed the structures, r²SCAN+rVV10 converged them, and any other method is a single point on those. Where 17 saddles from the same search were set against experiments, mostly for small molecules on silicon and metals, r²SCAN+rVV10's energy from the gas was off by 0.38 eV on average (70% of their mean size), and too low in 16. Against seven measured activation energies of eliminations from silanes, halodisilanes and germanes in the gas, r²SCAN+rVV10 with zero-point terms was off by 0.18 eV on average (8%), and missed our mark on the changes between like reactions (0.28 eV off, or about 100% of their mean size). On those molecules ωB97M-V (7%) and CCSD(T) (5%) met our marks. The highest step of one atom's removal didn't predict the measured activation energies of eight whole etches of Si and SiO₂, and missed our mark. Three of those, all by halogens or their atoms, had a stage for which no path to a stable product was found, and the other five were off by 0.8 eV on average (about 80%). RPBE has no dispersion term, so can put a state that dispersion binds, as it does a large adsorbed molecule, far too high. The methods' agreement is therefore also counted without it. A value “on a cluster” is a hybrid's on the slab, corrected to the named method on a cluster that is cut from it, and so isn't independent of that hybrid's."}], "members": [{"member": "F", "note": "No path was found. A search for the etchant's first reaction there has a record of its own. In r²SCAN+rVV10 a rough line to a product, with no converged saddle, rose by 0.27 eV, before any desorption."}, {"member": "Cl", "note": "Its own record lists a doubt. Its layer is crowded, and the value includes that strain or its relief.", "r²SCAN+rVV10": 0.63, "CCSD(T) on a cluster": 0.73, "HSE06-D3(BJ)": 0.69, "rev-vdW-DF2": 0.57, "RPBE": 1.3, "ωB97M-V": 0.72}, {"member": "Br", "note": "Its own record lists a doubt. A search for the etchant's first reaction there has a record of its own. One of its site's halogens bridges two atoms. Its path starts after some of the surface's atoms have changed their bonds, whose barrier wasn't calculated. Its layer is crowded, and the value includes that strain or its relief. In its product one of the surface's halogens bridges two atoms. Its molecule's second half binds only later, and may well land elsewhere.", "r²SCAN+rVV10": 1.48, "HSE06-D3(BJ)": 1.36, "rev-vdW-DF2": 1.4, "RPBE": 2.24, "ωB97M-V on a cluster": 1.36}], "agreement": {"margin": 0.03, "all methods but CCSD(T) on a cluster and RPBE and ωB97M-V on a cluster": {"on_each_member's_sign": {"agree": 2, "disagree": 0}, "on_each_pair's_order": {"agree": 1, "disagree": 0}}, "all methods": {"on_each_member's_sign": {"agree": 2, "disagree": 0}, "on_each_pair's_order": {"agree": 1, "disagree": 0}}, "HSE06-D3(BJ) against r²SCAN+rVV10": {"on_each_member's_sign": {"agree": 2, "disagree": 0}, "on_each_pair's_order": {"agree": 1, "disagree": 0}, "mean_difference": -0.03, "mean_absolute_difference_as_percent_of_the_mean_size": 8.5, "mean_absolute_difference_in_changes_between_members_as_percent_of_their_mean_size": 21.2}, "rev-vdW-DF2 against r²SCAN+rVV10": {"on_each_member's_sign": {"agree": 2, "disagree": 0}, "on_each_pair's_order": {"agree": 1, "disagree": 0}, "mean_difference": -0.07, "mean_absolute_difference_as_percent_of_the_mean_size": 6.6, "mean_absolute_difference_in_changes_between_members_as_percent_of_their_mean_size": 2.4}, "RPBE against r²SCAN+rVV10": {"on_each_member's_sign": {"agree": 2, "disagree": 0}, "on_each_pair's_order": {"agree": 1, "disagree": 0}, "mean_difference": 0.715, "mean_absolute_difference_as_percent_of_the_mean_size": 67.8, "mean_absolute_difference_in_changes_between_members_as_percent_of_their_mean_size": 10.6}}}, {"quantity": "the saddle's energy from the gas, in eV", "methods_and_checks": [{"for": ["F"], "about": "Plane-wave PAW DFT on slabs in the DFT code, with no zero-point terms. A learned potential proposed the structures, r²SCAN+rVV10 converged them, and any other method is a single point on those. Where 17 saddles from the same search were set against experiments, mostly for small molecules on silicon and metals, r²SCAN+rVV10's energy from the gas was off by 0.38 eV on average (70% of their mean size), and too low in 16. Against seven measured activation energies of eliminations from silanes, halodisilanes and germanes in the gas, r²SCAN+rVV10 with zero-point terms was off by 0.18 eV on average (8%), and missed our mark on the changes between like reactions (0.28 eV off, or about 100% of their mean size). On those molecules ωB97M-V (7%) and CCSD(T) (5%) met our marks. The highest step of one atom's removal didn't predict the measured activation energies of eight whole etches of Si and SiO₂, and missed our mark. Three of those, all by halogens or their atoms, had a stage for which no path to a stable product was found, and the other five were off by 0.8 eV on average (about 80%). RPBE has no dispersion term, so can put a state that dispersion binds, as it does a large adsorbed molecule, far too high. The methods' agreement is therefore also counted without it."}, {"for": ["Cl", "Br"], "about": "Plane-wave PAW DFT on slabs in the DFT code, with no zero-point terms. A learned potential proposed the structures, r²SCAN+rVV10 converged them, and any other method is a single point on those. Where 17 saddles from the same search were set against experiments, mostly for small molecules on silicon and metals, r²SCAN+rVV10's energy from the gas was off by 0.38 eV on average (70% of their mean size), and too low in 16. Against seven measured activation energies of eliminations from silanes, halodisilanes and germanes in the gas, r²SCAN+rVV10 with zero-point terms was off by 0.18 eV on average (8%), and missed our mark on the changes between like reactions (0.28 eV off, or about 100% of their mean size). On those molecules ωB97M-V (7%) and CCSD(T) (5%) met our marks. The highest step of one atom's removal didn't predict the measured activation energies of eight whole etches of Si and SiO₂, and missed our mark. Three of those, all by halogens or their atoms, had a stage for which no path to a stable product was found, and the other five were off by 0.8 eV on average (about 80%). RPBE has no dispersion term, so can put a state that dispersion binds, as it does a large adsorbed molecule, far too high. The methods' agreement is therefore also counted without it. A value “on a cluster” is a hybrid's on the slab, corrected to the named method on a cluster that is cut from it, and so isn't independent of that hybrid's."}], "members": [{"member": "F", "note": "No path was found. A search for the etchant's first reaction there has a record of its own. In r²SCAN+rVV10 a rough line to a product, with no converged saddle, had its top at +0.16 eV."}, {"member": "Cl", "note": "Its own record lists a doubt. Its layer is crowded, and the value includes that strain or its relief.", "r²SCAN+rVV10": 0.41, "CCSD(T) on a cluster": 0.52, "HSE06-D3(BJ)": 0.47, "rev-vdW-DF2": 0.38, "RPBE": 1.3, "ωB97M-V": 0.51}, {"member": "Br", "note": "Its own record lists a doubt. A search for the etchant's first reaction there has a record of its own. One of its site's halogens bridges two atoms. Its path starts after some of the surface's atoms have changed their bonds, whose barrier wasn't calculated. Its layer is crowded, and the value includes that strain or its relief. In its product one of the surface's halogens bridges two atoms. Its molecule's second half binds only later, and may well land elsewhere.", "r²SCAN+rVV10": 1.16, "HSE06-D3(BJ)": 1.0, "rev-vdW-DF2": 1.1, "RPBE": 2.24, "ωB97M-V on a cluster": 1.03}], "agreement": {"margin": 0.03, "all methods but CCSD(T) on a cluster and RPBE and ωB97M-V on a cluster": {"on_each_member's_sign": {"agree": 2, "disagree": 0}, "on_each_pair's_order": {"agree": 1, "disagree": 0}}, "all methods": {"on_each_member's_sign": {"agree": 2, "disagree": 0}, "on_each_pair's_order": {"agree": 1, "disagree": 0}}, "HSE06-D3(BJ) against r²SCAN+rVV10": {"on_each_member's_sign": {"agree": 2, "disagree": 0}, "on_each_pair's_order": {"agree": 1, "disagree": 0}, "mean_difference": -0.05, "mean_absolute_difference_as_percent_of_the_mean_size": 14.0, "mean_absolute_difference_in_changes_between_members_as_percent_of_their_mean_size": 29.3}, "rev-vdW-DF2 against r²SCAN+rVV10": {"on_each_member's_sign": {"agree": 2, "disagree": 0}, "on_each_pair's_order": {"agree": 1, "disagree": 0}, "mean_difference": -0.045, "mean_absolute_difference_as_percent_of_the_mean_size": 5.7, "mean_absolute_difference_in_changes_between_members_as_percent_of_their_mean_size": 4.0}, "RPBE against r²SCAN+rVV10": {"on_each_member's_sign": {"agree": 2, "disagree": 0}, "on_each_pair's_order": {"agree": 1, "disagree": 0}, "mean_difference": 0.985, "mean_absolute_difference_as_percent_of_the_mean_size": 125.5, "mean_absolute_difference_in_changes_between_members_as_percent_of_their_mean_size": 25.3}}}, {"quantity": "the reaction energy, in eV", "methods_and_checks": [{"for": ["F"], "about": "Plane-wave PAW DFT on slabs in the DFT code, with no zero-point terms. A learned potential proposed the structures, r²SCAN+rVV10 converged them, and any other method is a single point on those. Where 17 saddles from the same search were set against experiments, mostly for small molecules on silicon and metals, r²SCAN+rVV10's energy from the gas was off by 0.38 eV on average (70% of their mean size), and too low in 16. Against seven measured activation energies of eliminations from silanes, halodisilanes and germanes in the gas, r²SCAN+rVV10 with zero-point terms was off by 0.18 eV on average (8%), and missed our mark on the changes between like reactions (0.28 eV off, or about 100% of their mean size). On those molecules ωB97M-V (7%) and CCSD(T) (5%) met our marks. The highest step of one atom's removal didn't predict the measured activation energies of eight whole etches of Si and SiO₂, and missed our mark. Three of those, all by halogens or their atoms, had a stage for which no path to a stable product was found, and the other five were off by 0.8 eV on average (about 80%). RPBE has no dispersion term, so can put a state that dispersion binds, as it does a large adsorbed molecule, far too high. The methods' agreement is therefore also counted without it."}, {"for": ["Cl", "Br"], "about": "Plane-wave PAW DFT on slabs in the DFT code, with no zero-point terms. A learned potential proposed the structures, r²SCAN+rVV10 converged them, and any other method is a single point on those. Where 17 saddles from the same search were set against experiments, mostly for small molecules on silicon and metals, r²SCAN+rVV10's energy from the gas was off by 0.38 eV on average (70% of their mean size), and too low in 16. Against seven measured activation energies of eliminations from silanes, halodisilanes and germanes in the gas, r²SCAN+rVV10 with zero-point terms was off by 0.18 eV on average (8%), and missed our mark on the changes between like reactions (0.28 eV off, or about 100% of their mean size). On those molecules ωB97M-V (7%) and CCSD(T) (5%) met our marks. The highest step of one atom's removal didn't predict the measured activation energies of eight whole etches of Si and SiO₂, and missed our mark. Three of those, all by halogens or their atoms, had a stage for which no path to a stable product was found, and the other five were off by 0.8 eV on average (about 80%). RPBE has no dispersion term, so can put a state that dispersion binds, as it does a large adsorbed molecule, far too high. The methods' agreement is therefore also counted without it. A value “on a cluster” is a hybrid's on the slab, corrected to the named method on a cluster that is cut from it, and so isn't independent of that hybrid's."}], "members": [{"member": "F", "note": "Its own record lists a doubt. A search for the etchant's first reaction there has a record of its own. It's to the lowest product found. The first search's product gives -7.54 eV in r²SCAN+rVV10.", "r²SCAN+rVV10": -7.9, "HSE06-D3(BJ)": -7.57, "rev-vdW-DF2": -7.42, "RPBE": -6.73, "ωB97M-V": -8.0}, {"member": "Cl", "note": "Its own record lists a doubt. Its layer is crowded, and the value includes that strain or its relief.", "r²SCAN+rVV10": -2.76, "CCSD(T) on a cluster": -2.76, "HSE06-D3(BJ)": -2.64, "rev-vdW-DF2": -2.48, "RPBE": -1.48, "ωB97M-V": -2.9}, {"member": "Br", "note": "Its own record lists a doubt. A search for the etchant's first reaction there has a record of its own. One of its site's halogens bridges two atoms. Its path starts after some of the surface's atoms have changed their bonds, whose barrier wasn't calculated. Its layer is crowded, and the value includes that strain or its relief. In its product one of the surface's halogens bridges two atoms.", "r²SCAN+rVV10": -1.23, "HSE06-D3(BJ)": -1.37, "rev-vdW-DF2": -1.02, "RPBE": 0.28, "ωB97M-V on a cluster": -1.56}], "agreement": {"margin": 0.03, "all methods but RPBE and CCSD(T) on a cluster and ωB97M-V on a cluster": {"on_each_member's_sign": {"agree": 3, "disagree": 0}, "on_each_pair's_order": {"agree": 3, "disagree": 0}}, "all methods": {"on_each_member's_sign": {"agree": 2, "disagree": 1}, "on_each_pair's_order": {"agree": 3, "disagree": 0}}, "HSE06-D3(BJ) against r²SCAN+rVV10": {"on_each_member's_sign": {"agree": 3, "disagree": 0}, "on_each_pair's_order": {"agree": 3, "disagree": 0}, "mean_difference": 0.103, "mean_absolute_difference_as_percent_of_the_mean_size": 5.0, "mean_absolute_difference_in_changes_between_members_as_percent_of_their_mean_size": 7.0}, "rev-vdW-DF2 against r²SCAN+rVV10": {"on_each_member's_sign": {"agree": 3, "disagree": 0}, "on_each_pair's_order": {"agree": 3, "disagree": 0}, "mean_difference": 0.323, "mean_absolute_difference_as_percent_of_the_mean_size": 8.2, "mean_absolute_difference_in_changes_between_members_as_percent_of_their_mean_size": 4.0}, "ωB97M-V against r²SCAN+rVV10": {"on_each_member's_sign": {"agree": 2, "disagree": 0}, "on_each_pair's_order": {"agree": 1, "disagree": 0}, "mean_absolute_difference_as_percent_of_the_mean_size": 2.3, "mean_absolute_difference_in_changes_between_members_as_percent_of_their_mean_size": 0.8}, "RPBE against r²SCAN+rVV10": {"on_each_member's_sign": {"agree": 2, "disagree": 1}, "on_each_pair's_order": {"agree": 3, "disagree": 0}, "mean_difference": 1.32, "mean_absolute_difference_as_percent_of_the_mean_size": 33.3, "mean_absolute_difference_in_changes_between_members_as_percent_of_their_mean_size": 5.1}}}, {"quantity": "the adsorption energy, in eV", "methods_and_checks": ["Plane-wave PAW DFT on slabs in the DFT code, with no zero-point terms. A learned potential proposed the structures, r²SCAN+rVV10 converged them, and any other method is a single point on those. Where 17 saddles from the same search were set against experiments, mostly for small molecules on silicon and metals, r²SCAN+rVV10's energy from the gas was off by 0.38 eV on average (70% of their mean size), and too low in 16. Against seven measured activation energies of eliminations from silanes, halodisilanes and germanes in the gas, r²SCAN+rVV10 with zero-point terms was off by 0.18 eV on average (8%), and missed our mark on the changes between like reactions (0.28 eV off, or about 100% of their mean size). On those molecules ωB97M-V (7%) and CCSD(T) (5%) met our marks. The highest step of one atom's removal didn't predict the measured activation energies of eight whole etches of Si and SiO₂, and missed our mark. Three of those, all by halogens or their atoms, had a stage for which no path to a stable product was found, and the other five were off by 0.8 eV on average (about 80%). RPBE has no dispersion term, so can put a state that dispersion binds, as it does a large adsorbed molecule, far too high. The methods' agreement is therefore also counted without it. A value “on a cluster” is a hybrid's on the slab, corrected to the named method on a cluster that is cut from it, and so isn't independent of that hybrid's."], "members": [{"member": "Cl", "note": "Its own record lists a doubt. Its layer is crowded, and the value includes that strain or its relief.", "r²SCAN+rVV10": -0.22, "CCSD(T) on a cluster": -0.21, "HSE06-D3(BJ)": -0.21, "rev-vdW-DF2": -0.2, "RPBE": 0.14, "ωB97M-V": -0.21}, {"member": "Br", "note": "Its own record lists a doubt. A search for the etchant's first reaction there has a record of its own. One of its site's halogens bridges two atoms. Its path starts after some of the surface's atoms have changed their bonds, whose barrier wasn't calculated. Its layer is crowded, and the value includes that strain or its relief. In its product one of the surface's halogens bridges two atoms.", "r²SCAN+rVV10": -0.32, "HSE06-D3(BJ)": -0.36, "rev-vdW-DF2": -0.3, "ωB97M-V on a cluster": -0.32}]}]}